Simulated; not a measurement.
{"formula": "CaMnC", "space_group": "P4/nmm", "property": "altermagnetism and spin splitting", "method": {"name": "r²SCAN+rVV10", "program": "dft", "known_error": "Its classing of a given order agreed with a second analysis for all 137 antiferromagnets in our tests, so it is as sure as the calculated order and structure."}, "notes": ["The remaining notes are on the crystal's structure and ground state.", "r²SCAN+rVV10 can give a metal moments that are too large, or that the real one lacks, and can choose the wrong order."], "values": {"is_altermagnet": false, "largest_spin_moment_within_a_sphere_μB": 1.86}, "structure": {"origin_choice": 2, "cell": {"a": 3.407, "c": 8.379}, "sites": [["Ca", "2c", 0.25, 0.25, 0.3012], ["Mn", "2a", 0.75, 0.25, 0], ["C", "2c", 0.25, 0.25, 0.874]], "relaxed_in": "r²SCAN+rVV10", "starting_structure": "a calculated one from the Open Quantum Materials Database"}, "ground_state": {"method": "r²SCAN+rVV10", "program": "dft", "energy_above_hull_meV_per_atom": 44, "magnetic_order": "antiferromagnetic"}, "notes_on_the_results": {"notes": ["In the calculated order, spins are parallel out to 7.62 Å, and opposed in all of the Mn–Mn pairs at 8.38 Å and in none at 8.69 Å. The real crystal's pattern can be another.", "It isn't an altermagnet, since a translation takes one spin's atoms to the other's, which makes the two spins' bands the same at every k-point. None of the orders that were searched is one."]}}